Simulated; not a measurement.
{"formula": "Rb3YBi2S6", "space_group": "C2/m", "property": "electric field gradients and quadrupole couplings", "method": {"name": "r²SCAN+rVV10", "program": "dft", "known_error": "In our tests on 74 crystals, 83 quadrupole couplings of various elements lay typically 10% from the measured ones, and within 25% four times in five, though small ones can be far off."}, "notes": ["The gradients are for atoms at rest. Vzz is the tensor's principal value of largest size. A coupling is the size of eQVzz/h, for the isotope's tabulated quadrupole moment Q (Stone, IAEA, INDC(NDS)-0833, 2021, and for Bi arXiv:2503.19488). A site's number counts its element's sites in the structure's order. The gradients are calculated with harder PAW data than usual, which can change the gradients at elements other than Bi by about a tenth.", "Spin–orbit coupling is left out, which can move the gradients at and beside Bi. In our tests it moved some heavy elements' by next to nothing, and Bi's in Bi₂Se₃ by over half.", "The remaining notes are on the crystal's structure and ground state.", "Without spin–orbit coupling, the gap in r²SCAN+rVV10 of a compound of Pb, Bi or Po can be far wider than the real one, as it is in PbTe and Bi₂Te₃.", "With spin–orbit coupling a gap in r²SCAN+rVV10 is usually too narrow, so it needn't be nearer the real one than the gap without."], "values": {"sites": {"Rb1": {"Vzz_1e21_V_per_m2": -5.95, "asymmetry": 0.08, "isotope": "87Rb", "quadrupole_coupling_size_MHz": 19.2, "highest_NQR_line_MHz": 9.61}, "Rb2": {"Vzz_1e21_V_per_m2": -5.95, "asymmetry": 0.04, "isotope": "87Rb", "quadrupole_coupling_size_MHz": 19.2, "highest_NQR_line_MHz": 9.6}, "Y": {"Vzz_1e21_V_per_m2": 2.34, "asymmetry": 0.09}, "Bi": {"Vzz_1e21_V_per_m2": -0.87, "asymmetry": 0.1, "Vzz_axis": "at 54° to its shortest bond (to S)", "isotope": "209Bi", "quadrupole_coupling_size_MHz": 8.88, "highest_NQR_line_MHz": 1.48}, "S1": {"Vzz_1e21_V_per_m2": -5.43, "asymmetry": 0.11, "isotope": "33S", "quadrupole_coupling_size_MHz": 9.11, "highest_NQR_line_MHz": 4.56}, "S2": {"Vzz_1e21_V_per_m2": -5.42, "asymmetry": 0.14, "isotope": "33S", "quadrupole_coupling_size_MHz": 9.09, "highest_NQR_line_MHz": 4.56}}}, "structure": {"cell": {"a": 7.126, "b": 12.341, "c": 7.976, "beta": 107.34}, "sites": [["Rb", "2a", 0, 0, 0], ["Rb", "4g", 0, 0.3304, 0], ["Y", "2d", 0, 0.5, 0.5], ["Bi", "4h", 0, 0.1664, 0.5], ["S", "4i", 0.2411, 0, 0.7001], ["S", "8j", 0.2291, 0.3372, 0.6989]], "relaxed_in": "r²SCAN+rVV10", "starting_structure": "a calculated one from the Alexandria database"}, "ground_state": {"method": "r²SCAN+rVV10", "program": "dft", "energy_above_hull_meV_per_atom": 0, "magnetic_order": "none"}, "notes_on_the_results": {"notes": ["By Löwdin's projections, Bi's p orbital along the axis of Vzz holds 0.72 electrons, and the two across it 0.70 each on average. These counts move charge from anions to cations, so they compare only between sites with like neighbours, and to about 0.03 electron. In our tests an imbalance of under 0.2 electron followed the gradient poorly."]}, "run_times": {"this_property": ["r²SCAN+rVV10 single point with electric field gradients (12 atoms, 108 k-points, 800 eV cutoff): 21 s on 16 vCPUs (Intel Xeon).", "r²SCAN+rVV10 single point (12 atoms, 108 k-points): 6 s on 16 vCPUs (AMD EPYC).", "Together these used 7.2 vCPU-minutes."]}}